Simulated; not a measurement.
{"formula": "Ba2MnTaO6", "space_group": "Pnma", "property": "refractive index and optical absorption", "method": {"name": "r²SCAN+U by independent particles, moved to HSE06's gap, without excitons, local fields, phonons or spin–orbit coupling", "program": "dft", "known_error": "We have no test on magnets, and in our tests on 54 other crystals with direct gaps over 1.2 eV, it missed the refractive index measured below the gap by 3% on average."}, "notes": ["In a magnet one shift for all transitions is crude, and those within an ion's own shell, which colour many such crystals, are missing.", "The onsets share the error of HSE06's gap. In our tests on 44 magnetic insulators of 3d metals, HSE06 missed the measured gap, mostly an edge of absorption, by 0.7 eV on average, and was usually too wide.", "The remaining notes are on the crystal's structure and ground state.", "In our tests on oxides, the gap in r²SCAN with a U missed measured ones by 0.5 eV on average, and was about as often too wide as too narrow.", "r²SCAN+U can choose the wrong magnetic order, or give one to a crystal that really has none."], "caution": "The crystal's structure or ground state is in some doubt; see the notes after the results.", "values": {"refractive_index_at_long_wavelengths": 2.18, "electronic_permittivity": 4.75, "refractive_index_at_589_nm": 2.28, "refractive_index_at_589_nm_by_polarisation": {"along a": 2.31, "along b": 2.27, "along c": 2.27}, "birefringence_at_long_wavelengths": 0.027, "birefringence_at_589_nm": 0.042, "abbe_number": 11, "onset_of_direct_absorption_at_1_per_μm_eV": 3.02, "onset_above_band_gap_eV": 0.27, "onset_of_direct_absorption_at_10_per_μm_eV": 3.11, "direct_absorption_at_589_nm_per_μm": 0, "efficiency_of_an_ideal_solar_cell_0.5_μm_thick_by_direct_absorption_percent": 3.9}, "structure": {"cell": {"a": 11.618, "b": 7.94, "c": 5.831}, "sites": [["Ba", "8d", 0.1249, 0.0004, 0.2344], ["Mn", "4c", 0.3736, 0.25, 0.2358], ["Ta", "4c", 0.1253, 0.25, 0.7318], ["O", "4c", 0.0017, 0.25, 0.4822], ["O", "4c", 0.008, 0.25, 0.966], ["O", "4c", 0.2467, 0.25, 0.9565], ["O", "4c", 0.2494, 0.25, 0.4718], ["O", "8d", 0.1258, 0.5027, 0.7291]], "relaxed_in": "r²SCAN+U (U = 1.7 eV on Mn)", "starting_structure": "a calculated one from the Alexandria database"}, "ground_state": {"method": "r²SCAN+U", "program": "dft", "energy_above_hull_meV_per_atom": 3, "magnetic_order": "antiferromagnetic"}, "notes_on_the_results": {"notes": ["Every transition is moved up by 1.43 eV, which makes the least direct gap 3.01 eV, as in HSE06. The band gap in HSE06 is 2.75 eV, and without phonons nothing is absorbed between the two.", "The transition across r²SCAN+U's least direct gap, at Γ, is forbidden or nearly so: its Kane energy 2|p|²/m is under 0.01 eV. The first transition at that point whose mean Kane energy is 1 eV or more lies 2.76 eV higher.", "The polarisations' onsets lie close together: their spread, from where one reaches 1 per μm to where all do, is 0.08 eV.", "Up to 10 eV, the mean ε₂, smoothed by 0.1 eV, has peaks of 3.7 at 3.3 eV, 1.2 at 4.5 eV and 5.8 at 7.5 eV.", "Sunlight (AM1.5G) offers 3.5 mA/cm² above the band gap of 2.75 eV, of which a film 500 nm thick on a mirror, with no reflection at its front, absorbs 1.7 by direct transitions. With only the radiative loss of a perfect absorber with that gap, a film's efficiency would be 3.9%.", "The remaining notes are on the crystal's structure and ground state.", "In rougher runs, whose k-points may differ, another magnetic order lies only 3.0 meV per Mn above the one that is given, and has a gap in r²SCAN+U that is about 0.5 eV wider."]}, "run_times": {"this_property": ["HSE06 single point with band energies (40 atoms, 18 k-points, bands at 7 k-points, spin-polarised): 2.0 min on 32 vCPUs (Intel Xeon).", "r²SCAN+U single point with independent-particle optics (40 atoms, 80 k-points, 40-point k-mesh for the optics, 365 bands, k·p interpolation between the k-points, spin-polarised): 7.2 min on 16 vCPUs (Intel Xeon).", "r²SCAN+U single point with independent-particle optics (40 atoms, 80 k-points, 1 k-point for the optics, 136 empty bands, spin-polarised): 5.5 min on 16 vCPUs (Intel Xeon).", "Together these used 4.5 vCPU-hours."]}}